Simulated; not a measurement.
{"formula": "Cs3NaPt2(CN)8·3H2O", "space_group": "C2/c", "property": "surface energy and band edges", "of": {"face": "(1 1 -1)", "termination": "N, with C at 0.47 Å, NH at 0.65 Å, Cs (out of CsC) at 0.75 Å, C at 0.93 Å, H at 1.06 Å, Pt (out of PtN) at 1.25 Å, half a plane of C2O2 at 1.43 Å, N (out of PtN) at 1.55 Å, C (out of CsC) at 2.07 Å, Cs at 2.29 Å, N at 2.57 Å and H at 3.07 Å beneath it as cut"}, "method": {"name": "r²SCAN+rVV10 on a slab, with HSE06 for the band edges that are marked so", "program": "dft", "known_error": "In our tests on ten faces, ionisation energies were on average 0.4 eV off in HSE06 and 0.8 in r²SCAN, and up to 1.1 and 1.7 too low (MgO), and seven faces' affinities 0.3 and 0.4 eV off on average, and up to 0.9 and 1.2; the surface energy is untested."}, "notes": ["The cut isn't flat, but goes round some atoms.", "The slab is bare and stoichiometric. A learned potential (PET-OMat) chose its cut and starting positions, from which r²SCAN+rVV10 relaxed it, with its middle held. A reconstruction may have been missed.", "The remaining notes are on the crystal's structure and ground state.", "In our tests on compounds of Rh, Ir, Pd, Pt or Au with oxygen or a halogen, the gap in r²SCAN+rVV10 was typically 30 to 50% narrower than HSE06's, which may itself be too wide.", "With spin–orbit coupling a gap in r²SCAN+rVV10 is usually too narrow, so it needn't be nearer the real one than the gap without."], "caution": "Some of these results are doubtful; see the notes after them.", "structure": {"cell": {"a": 17.391, "b": 6.99, "c": 18.188, "beta": 118.66}, "sites": [["Cs", "4e", 0, 0.6728, 0.25], ["Cs", "8f", 0.1118, 0.2657, 0.4826], ["Na", "4c", 0.25, 0.25, 0], ["Pt", "8f", 0.2348, 0.0181, 0.7427], ["C", "8f", 0.1096, 0.0297, 0.6574], ["C", "8f", 0.1414, 0.4786, 0.1696], ["C", "8f", 0.1973, 0.0171, 0.8295], ["C", "8f", 0.2264, 0.4858, 0.3431], ["O", "4e", 0, 0.2459, 0.25], ["O", "8f", 0.1157, 0.261, 0.9983], ["N", "8f", 0.0354, 0.0484, 0.6107], ["N", "8f", 0.069, 0.4729, 0.1164], ["N", "8f", 0.1734, 0.017, 0.8794], ["N", "8f", 0.2019, 0.4913, 0.3924], ["H", "8f", 0.0504, 0.1628, 0.2697], ["H", "8f", 0.0634, 0.191, 0.959], ["H", "8f", 0.103, 0.3016, 0.0423]], "relaxed_in": "r²SCAN+rVV10", "starting_structure": "a measured one from the Crystallography Open Database", "slab": {"atoms": 186, "thickness_A": 19.1, "surface_cell": {"a": 9.37, "b": 16.34, "gamma": 94.7}}}, "values": {"surface_energy_J_per_m2": 0.29, "ionisation_energy_eV": 5.97, "electron_affinity_eV": 3.64, "ionisation_energy_hse06_eV": 6.5, "electron_affinity_hse06_eV": 3.32, "gap_at_face_eV": 2.33, "tensile_surface_stress_averaged_over_directions_N_per_m": 0.2, "outer_atoms_move_out_from_slab_middle_A": {"N": -0.07}}, "ground_state": {"method": "r²SCAN+rVV10", "program": "dft", "energy_above_hull_meV_per_atom": 98, "magnetic_order": "none"}, "notes_on_the_results": {"notes": ["The cut breaks 13.1 Cs–N (3.18 to 3.79 Å), 5.2 Cs–C (3.54 to 3.60 Å) and 1.3 Na–N (2.54 Å) bonds per nm², besides 2.6 Cs–O (3.69 Å) and 1.3 Cs–C (3.65 Å) contacts and 2.6 H···N (1.86 to 2.09 Å) hydrogen bonds, for the two new faces together.", "The values leave out spin–orbit coupling, which takes the crystal's gap from 2.33 to 2.17 eV, and can move both band edges.", "Another cut of this face gives 0.22 J/m², as the mean of its two sides.", "Another cut of this face, which the learned potential puts about as low or lower, wasn't calculated to the end or failed a check.", "The remaining notes are on the crystal's structure and ground state.", "Its volume ends 5% smaller than in the measured structure from which it began.", "The ground state's band edges weren't searched for again with spin–orbit coupling, so its gap with that may be too wide."]}, "run_times": {"this_property": ["The learned potential PET-OMat, first guess at the structure, which DFT may not use (62 atoms): 21 s on 4 vCPUs (AMD EPYC).", "The learned potential PET-OMat, screening and relaxations of candidate slabs, 6 runs: from 10 s (at most 128 atoms) to 29 min (at most 128 atoms, 10 faces) on 16 vCPUs, summing to 69 min.", "r²SCAN+rVV10 single point, 22 runs: from 13 s (62 atoms, 24 k-points) to 4.2 min (310 atoms, 4 k-points, cell with vacuum) on 16 vCPUs, summing to 39 min.", "r²SCAN+rVV10 relaxation in a fixed cell, 10 runs (cell with vacuum): from 49 s (124 atoms, 3 k-points, 9 steps) to 2.5 min (186 atoms, 2 k-points, 7 steps) on 16 vCPUs, summing to 15 min.", "r²SCAN+rVV10 single point with band energies, 5 runs: from 8 s (62 atoms, 15 k-points, bands at 1 k-point) to 12 min (310 atoms, 4 k-points, bands at 10 k-points, cell with vacuum) on 16 vCPUs, summing to 27 min.", "HSE06 single point with band energies (62 atoms, 9 k-points, bands at 1 k-point): 28 s on 32 vCPUs (Intel Xeon).", "HSE06 single point, 4 runs (cell with vacuum): from 2.1 min (124 atoms, 2 k-points) to 2.4 min (186 atoms, 1 k-point) on 16 vCPUs (AMD EPYC), summing to 9.1 min.", "Together these used 43 vCPU-hours.", "These runs were for 8 cuts of its faces together."]}}